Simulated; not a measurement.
{"material": "ZnO with uncompensated vacancies on 2.08% of the O sites, stress-free", "wanted": "its permittivity, stiffness and piezoelectric constants", "series": ["ZnO with n uncompensated anion vacancies, in a cell of 48 formula units, stress-free: the number n changes"], "method": "Plane-wave PAW DFT in our DFT code, at 0 K, in a neutral periodic cell of 48 formula units, Zn48O47, with a smooth cutoff centred at 570 eV (510 in HSE06). Structures were searched with the learned potential PET-MAD, and relaxed on the forces of r²SCAN+rVV10. Vacancies and guest anions are on the lowest sites that a search of the stress-free phase found. The cell's a and c are relaxed, and it keeps its hexagonal shape. Values in r²SCAN, PBEsol, LDA and HSE06 are each relaxed again in that functional, on its own lattice. Gaps are between the last filled and the first empty level on four k-points that include Γ, after a search for lower electronic states. Optical permittivities and Born charges are by perturbation theory, on k-points that our DFT code refines. The ions' harmonic response, the stiffness and the Berry phases are by finite differences on a shifted 2×2×2 k-mesh, and in HSE06 on those four points.", "definitions": "Permittivities are relative and at fixed strain, stiffnesses are at fixed field, and piezoelectric constants are the proper ones. All are those of one domain, with no part from moving walls, hopping defects or a change of phase. Axis 3 is c, from a cation to the anion that it bonds along c, and the tensors are averaged about it. d33f = e33/C33 and e31f = e31 − e33·C13/C33 are a clamped film's, kt² = e33²/(e33² + ε₀·ε33·C33), and the sound speed is the longitudinal one at open circuit. The effective polar frequency is that at which one vibration with all the Born charges' strength would give the ions' part of the permittivity. The shifts are means along axis 3, for a field or a strain along it, and linearity is tested only there. Coordinations are Hoppe's effective ones.", "known_errors": ["Mean errors of r²SCAN+rVV10 against measurements at room temperature, with marks that were set beforehand: undoped wurtzites' stiffness, 5% on 15 values (mark 10%); undoped wurtzites' piezoelectric constants, 17% on 6 values (mark 20%); undoped wurtzites' static permittivity, 8% on 5 values (mark 15%); d33 in wurtzite alloys other than AlScN, 57% on 4 values (mark 30%), which misses; their gain in d33, 37% on 6 changes with doping (mark 50%); wurtzites' optical permittivity, 12% on 11 values (mark 10%) and 37% on 5 changes with doping (mark 50%), which misses.", "For ZnO and its alloys alone, the sizes were off by these amounts: static permittivity +12 to +18% (2 values); constants e +9 to +43% (3 values); constants d +71 to +122% (2 values); stiffness −19 to +14% (5 values); optical permittivity +13 to +20% (7 values).", "Most alloys' measured values are films' or resonators', and laboratories differ by up to about half, so that error may not all be the method's. Strained films, GaN's piezoelectric constants and hosts other than AlN, GaN and ZnO weren't checked against measurements.", "Against denser k-meshes, in three alloys, the semilocal permittivities, stiffnesses and e33 moved by 0.2% at most, and the shears' e by under 2%.", "In 8 polar cells VASP, along our DFT code's patterns of shifts, differed on average by 12.6% in the ions' part of ε33, 1.2% in e33 and 0.3% in C33.", "In 12 nitride alloys, the standard deviation between two or three quasi-random arrangements was 0 to 8% in e33, 1 to 12% in d33f and 0 to 5% in ε33."], "phases": {"wurtzite": {"static_permittivity_33": {"r²SCAN+rVV10": 9.76, "r²SCAN": 9.93, "PBEsol": 10.9, "LDA": 10.17, "HSE06": 9.5}, "static_permittivity_11": {"r²SCAN+rVV10": 8.99, "r²SCAN": 9.12, "PBEsol": 10.05, "LDA": 9.43, "HSE06": 8.59}, "optical_permittivity_33": {"r²SCAN+rVV10": 4.49, "r²SCAN": 4.46, "PBEsol": 5.18, "LDA": 5.02, "HSE06": 3.93}, "optical_permittivity_11": {"r²SCAN+rVV10": 4.41, "r²SCAN": 4.38, "PBEsol": 5.08, "LDA": 4.92, "HSE06": 3.87}, "e33_C_per_m2": {"r²SCAN+rVV10": 1.27, "r²SCAN": 1.2, "PBEsol": 1.18, "LDA": 1.25, "HSE06": 1.09}, "e31_C_per_m2": {"r²SCAN+rVV10": -0.64, "r²SCAN": -0.6, "PBEsol": -0.61, "LDA": -0.65, "HSE06": -0.53}, "e15_C_per_m2": {"r²SCAN+rVV10": -0.49, "r²SCAN": -0.46, "PBEsol": -0.46, "LDA": -0.5, "HSE06": -0.39}, "d33_pm_per_V": {"r²SCAN+rVV10": 12.0, "r²SCAN": 11.0, "PBEsol": 11.2, "LDA": 11.1, "HSE06": 9.4}, "d31_pm_per_V": {"r²SCAN+rVV10": -6.0, "r²SCAN": -5.5, "PBEsol": -5.6, "LDA": -5.6, "HSE06": -4.6}, "d15_pm_per_V": {"r²SCAN+rVV10": -13.4, "r²SCAN": -12.0, "PBEsol": -12.6, "LDA": -13.0, "HSE06": -9.2}, "d33f_pm_per_V": {"r²SCAN+rVV10": 5.85, "r²SCAN": 5.59, "PBEsol": 5.64, "LDA": 5.42, "HSE06": 5.15}, "e31f_C_per_m2": {"r²SCAN+rVV10": -1.29, "r²SCAN": -1.2, "PBEsol": -1.19, "LDA": -1.28, "HSE06": -1.04}, "thickness_coupling_kt2_percent": {"r²SCAN+rVV10": 7.9, "r²SCAN": 7.1, "PBEsol": 6.5, "LDA": 7.0, "HSE06": 6.2}, "C33_GPa": {"r²SCAN+rVV10": 217, "r²SCAN": 214, "PBEsol": 209, "LDA": 232, "HSE06": 211}, "C11_GPa": {"r²SCAN+rVV10": 204, "r²SCAN": 202, "PBEsol": 195, "LDA": 214, "HSE06": 204}, "C12_GPa": {"r²SCAN+rVV10": 126, "r²SCAN": 121, "PBEsol": 116, "LDA": 131, "HSE06": 113}, "C13_GPa": {"r²SCAN+rVV10": 111, "r²SCAN": 106, "PBEsol": 103, "LDA": 116, "HSE06": 97}, "C44_GPa": {"r²SCAN+rVV10": 37, "r²SCAN": 38, "PBEsol": 36, "LDA": 38, "HSE06": 43}, "sound_speed_along_c_km_per_s": {"r²SCAN+rVV10": 6.37, "r²SCAN": 6.33, "PBEsol": 6.23, "LDA": 6.44, "HSE06": 6.29}, "gap_eV": {"r²SCAN+rVV10": 1.61, "r²SCAN": 1.59, "PBEsol": 1.21, "LDA": 1.31, "HSE06": 2.16}, "lattice_constants_A": {"r²SCAN+rVV10": [3.215, 5.181], "r²SCAN": [3.225, 5.197], "PBEsol": [3.219, 5.197], "LDA": [3.177, 5.136], "HSE06": [3.242, 5.209]}, "what_explains_them_in_r²SCAN+rVV10": {"c_over_a": 1.611, "mean_u": 0.3794, "least_and_most_buckling_of_a_column_A": [0.62, 0.77], "volume_per_cation_site_A3": 23.19, "density_g_per_cm3": 5.803, "by_element": {"Zn": {"coordination": 3.9, "bond_A": 1.967, "bader_charge_e": 1.26, "born_charge_11_33_e": [2.07, 2.12], "shift_against_O_pm_per_MV_per_cm": 0.32, "shift_against_O_pm_per_percent_of_strain": 1.34}, "O": {"coordination": 4.0, "bond_A": 1.967, "bader_charge_e": -1.29, "born_charge_11_33_e": [-2.11, -2.17]}}, "vacancies'_and_guest_anions'_sites": [{"what": "anion vacancy", "bonded_sites": ["Zn", "Zn", "Zn", "Zn"]}], "effective_polar_frequency_11_33_per_cm": [397, 380], "ions'_part_of_the_permittivity_33": {"linear": 5.27, "between fields of ±1 MV/cm": 5.27}, "with_the_ions_clamped": {"e33_C_per_m2": -0.69, "C33_GPa": 312}, "ions'_part_of_e33_C_per_m2": {"linear": 1.96, "between strains of ±0.5%": 1.96}}}}, "changes": {"from": "ZnO, stress-free", "the wurtzite phase's static permittivity along c": {"r²SCAN+rVV10": 0.24, "r²SCAN": 0.28, "PBEsol": 0.04, "LDA": 0.06, "HSE06": 0.46, "methods_agree_on_the_sign": "too close to tell"}, "the wurtzite phase's e33, in C/m²": {"r²SCAN+rVV10": -0.06, "r²SCAN": -0.06, "PBEsol": -0.07, "LDA": -0.07, "HSE06": -0.07, "methods_agree_on_the_sign": "yes"}, "the wurtzite phase's d33 with its plane clamped, in pm/V": {"r²SCAN+rVV10": -0.1, "r²SCAN": -0.12, "PBEsol": -0.11, "LDA": -0.09, "HSE06": -0.15, "methods_agree_on_the_sign": "yes"}, "the wurtzite phase's thickness coupling kt², in %": {"r²SCAN+rVV10": -0.7, "r²SCAN": -0.7, "PBEsol": -0.4, "LDA": -0.5, "HSE06": -0.9, "methods_agree_on_the_sign": "yes"}, "the wurtzite phase's C33, in GPa": {"r²SCAN+rVV10": -6, "r²SCAN": -7, "PBEsol": -8, "LDA": -7, "HSE06": -8, "methods_agree_on_the_sign": "yes"}}, "r²SCAN+rVV10_structure_of_the_wurtzite_phase": {"cell_A": [[9.646, 0.0, 0.0], [0.0, 11.138, 0.0], [0.0, 0.0, 10.362]], "fractional_positions": {"Zn": "0.0000 0.0000 0.0263; 0.1664 0.2487 0.0008; 0.0000 0.1448 0.2421; 0.1646 0.4129 0.2496; 0.0000 0.9998 0.5024; 0.1642 0.2482 0.4982; 0.0000 0.1648 0.7549; 0.1664 0.4156 0.7493; 0.0000 0.4999 0.9994; 0.1657 0.7509 0.0007; 0.0000 0.6672 0.2503; 0.1477 0.9273 0.2423; 0.0000 0.5002 0.4998; 0.1664 0.7528 0.4983; 0.0000 0.6675 0.7486; 0.1652 0.9178 0.7550; 0.3332 0.0001 0.0009; 0.5000 0.2505 0.9993; 0.3332 0.1662 0.2504; 0.5000 0.4187 0.2492; 0.3315 0.9989 0.4981; 0.5000 0.2504 0.4999; 0.3328 0.1663 0.7488; 0.5000 0.4173 0.7499; 0.3323 0.5004 0.0003; 0.5000 0.7498 0.9995; 0.3304 0.6694 0.2494; 0.5000 0.9167 0.2496; 0.3325 0.5001 0.4990; 0.5000 0.7496 0.4995; 0.3323 0.6671 0.7492; 0.5000 0.9170 0.7487; 0.6668 0.0001 0.0009; 0.8335 0.2487 0.0008; 0.6668 0.1663 0.2504; 0.8354 0.4129 0.2496; 0.6685 0.9989 0.4981; 0.8358 0.2482 0.4982; 0.6672 0.1663 0.7488; 0.8336 0.4156 0.7493; 0.6677 0.5004 0.0003; 0.8343 0.7509 0.0007; 0.6696 0.6694 0.2494; 0.8523 0.9273 0.2423; 0.6675 0.5001 0.4990; 0.8336 0.7528 0.4983; 0.6677 0.6671 0.7492; 0.8348 0.9178 0.7550", "O": "0.1620 0.2447 0.1910; 0.0000 0.1637 0.4328; 0.1661 0.4155 0.4396; 0.0000 0.9998 0.6900; 0.1647 0.2486 0.6891; 0.0000 0.1612 0.9448; 0.1664 0.4152 0.9397; 0.0000 0.5005 0.1894; 0.1641 0.7563 0.1908; 0.0000 0.6670 0.4402; 0.1644 0.9183 0.4330; 0.0000 0.5003 0.6899; 0.1665 0.7524 0.6891; 0.0000 0.6667 0.9391; 0.1617 0.9197 0.9451; 0.3290 0.9985 0.1911; 0.5000 0.2504 0.1898; 0.3334 0.1666 0.4402; 0.5000 0.4173 0.4393; 0.3318 0.9990 0.6891; 0.5000 0.2502 0.6901; 0.3335 0.1665 0.9392; 0.5000 0.4178 0.9402; 0.3307 0.5006 0.1905; 0.5000 0.7496 0.1894; 0.3324 0.6672 0.4395; 0.5000 0.9167 0.4397; 0.3327 0.5001 0.6895; 0.5000 0.7497 0.6897; 0.3321 0.6675 0.9397; 0.5000 0.9171 0.9395; 0.6710 0.9985 0.1911; 0.8380 0.2447 0.1910; 0.6666 0.1666 0.4402; 0.8339 0.4155 0.4396; 0.6682 0.9990 0.6891; 0.8353 0.2486 0.6891; 0.6665 0.1665 0.9392; 0.8336 0.4152 0.9397; 0.6693 0.5006 0.1905; 0.8359 0.7563 0.1908; 0.6676 0.6672 0.4395; 0.8356 0.9183 0.4330; 0.6673 0.5001 0.6895; 0.8335 0.7524 0.6891; 0.6679 0.6674 0.9397; 0.8383 0.9197 0.9451"}}, "run_times": ["one phase's search with PET-MAD, and its r²SCAN+rVV10 relaxations in our DFT code (96 atoms): 60 s on 4 vCPUs (AMD EPYC).", "r²SCAN+rVV10 single points in our DFT code with a vacancy on each distinct site, and relaxations with steps from PET-MAD (95 atoms): 81 s on 8 vCPUs (AMD EPYC).", "r²SCAN+rVV10 relaxations and responses to fields and strains, for 1 phase, in our DFT code (95 atoms): 5,178 s on 16 vCPUs (Intel Xeon 6975P-C).", "the phases relaxed again in r²SCAN, in our DFT code, with steps from PET-MAD (95 atoms): 148 s on 8 vCPUs (Intel Xeon).", "r²SCAN relaxations and responses to fields and strains, for 1 phase, in our DFT code (95 atoms): 3,335 s on 16 vCPUs (Intel Xeon).", "the phases relaxed again in PBEsol, in our DFT code, with steps from PET-MAD (95 atoms): 56 s on 8 vCPUs (Intel Xeon).", "PBEsol relaxations and responses to fields and strains, for 1 phase, in our DFT code (95 atoms): 2,840 s on 16 vCPUs (AMD EPYC).", "the phases relaxed again in LDA, in our DFT code, with steps from PET-MAD (95 atoms): 80 s on 8 vCPUs (Intel Xeon).", "LDA relaxations and responses to fields and strains, for 1 phase, in our DFT code (95 atoms): 6,097 s on 16 vCPUs (Intel Xeon).", "HSE06 relaxations and responses to fields and strains, for 1 phase, in our DFT code (95 atoms): 7,049 s on 16 vCPUs (AMD EPYC)."]}